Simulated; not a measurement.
{"formula": "Ni9O10", "space_group": "P-1", "property": "electronic permittivity and Born charges", "method": {"name": "HSE06 perturbation theory, with the ions held, on the structure from r²SCAN+U (U = 2.4 eV on Ni), in its magnetic order", "program": "dft", "known_error": "In our tests of HSE06 on 15 magnetic insulators, beside four in which it gave no value or didn't finish, the electronic permittivity was typically 6% from the measured one, and no crystal's mean error was much over 10%, except in two compounds of Eu, whose values were 20 and 51% too high."}, "notes": ["The indices and the reflectance, at normal incidence, hold well below the gap and above the vibrations, and the polarisability is by Clausius and Mossotti's relation. A single permittivity is a mean over directions, and the single index and the reflectance follow from the mean electronic permittivity. The principal indices are listed lowest first, and the birefringence is their spread.", "Tensors have x along a and y in the plane of a and b, and a Born tensor is that of the atom at its site's listed position, with a row for each direction of the field. An element's sites are numbered in the structure's order.", "The structure's stability wasn't tested in HSE06.", "The remaining notes are on the crystal's structure and ground state.", "In our tests on oxides of divalent Mn or Ni, the gap in r²SCAN with a U was mostly too narrow, by up to 1.8 eV.", "r²SCAN+U can choose the wrong magnetic order, or give one to a crystal that really has none."], "caution": "Some of these results are doubtful; see the notes after them.", "structure": {"cell": {"a": 5.072, "b": 5.848, "c": 6.625, "alpha": 102.81, "beta": 98.16, "gamma": 106.9}, "sites": [["Ni", "1a", 0, 0, 0], ["Ni", "2i", 0.1989, 0.8934, 0.392], ["Ni", "2i", 0.2031, 0.4035, 0.3935], ["Ni", "2i", 0.39, 0.7949, 0.7991], ["Ni", "2i", 0.4024, 0.3036, 0.8047], ["O", "2i", 0.1105, 0.9421, 0.7017], ["O", "2i", 0.1192, 0.4616, 0.6889], ["O", "2i", 0.3277, 0.8868, 0.1137], ["O", "2i", 0.3316, 0.3349, 0.1085], ["O", "2i", 0.4974, 0.2462, 0.5053]], "relaxed_in": "r²SCAN+U (U = 2.4 eV on Ni)", "starting_structure": "a calculated one from the Materials Project"}, "values": {"electronic_permittivity": 5.87, "refractive_index": 2.42, "principal_refractive_indices": [2.315, 2.451, 2.499], "birefringence": 0.184, "reflectance_below_the_gap": 0.173, "electronic_polarisability_Å3_per_formula_unit": 26.4, "electronic_permittivity_tensor": [[5.88, -0.04, 0.27], [-0.04, 6.15, 0.24], [0.27, 0.24, 5.59]], "born_charges_e": [{"site": "Ni1", "mean": 2.21, "tensor": [[2.94, 0.48, 0.19], [0.46, 1.38, 0.2], [0.3, 0.19, 2.32]]}, {"site": "Ni2", "mean": 2.4, "tensor": [[2.54, 0.13, 0.07], [0.18, 2.56, -0.31], [0.13, -0.13, 2.1]]}, {"site": "Ni3", "mean": 2.11, "tensor": [[2.43, 0.05, 0], [0, 1.96, 0.3], [0.02, 0.21, 1.94]]}, {"site": "Ni4", "mean": 2.56, "tensor": [[2.42, -0.13, 0.18], [-0.16, 2.58, 0.43], [0.07, 0.28, 2.69]]}, {"site": "Ni5", "mean": 2.25, "tensor": [[1.59, -0.33, -0.04], [-0.31, 2.91, -0.27], [-0.17, -0.17, 2.26]]}, {"site": "O1", "mean": -2.33, "tensor": [[-2.71, 0.32, -0.25], [0.32, -2.15, 0.13], [-0.13, 0.16, -2.13]]}, {"site": "O2", "mean": -2.2, "tensor": [[-2.21, -0.33, -0.44], [-0.25, -2.8, -0.39], [-0.4, -0.48, -1.59]]}, {"site": "O3", "mean": -1.91, "tensor": [[-1.76, 0.05, 0.22], [-0.04, -1.82, -0.06], [0.13, 0, -2.15]]}, {"site": "O4", "mean": -1.83, "tensor": [[-1.67, 0.01, 0.06], [0.05, -1.82, 0.02], [0.12, 0.01, -2.0]]}, {"site": "O5", "mean": -2.17, "tensor": [[-2.11, 0, 0.1], [0, -2.12, 0.04], [0.09, 0.03, -2.27]]}]}, "ground_state": {"method": "r²SCAN+U", "program": "dft", "energy_above_hull_meV_per_atom": 42, "magnetic_order": "antiferromagnetic"}, "notes_on_the_results": {"notes": ["Where the gap without exact exchange is narrow or closed, as it is here, HSE06's electronic permittivity can be far off."]}, "run_times": {"this_property": ["HSE06 single point (38 atoms, 30 k-points, spin-polarised): 29 min on 16 vCPUs (AMD EPYC).", "HSE06 DFPT permittivity and Born charges with their ground state (38 atoms, 30 k-points, further k-points of its own for the field's response, spin-polarised): 45 min on 32 vCPUs (AMD EPYC).", "Together these used 32 vCPU-hours."]}}